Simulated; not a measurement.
{"subject": "Diffusion of La along the Σ5 (210)[001] symmetric tilt boundary of Ir (fcc)", "series": ["Solutes and the host's own atoms diffusing along the Σ5 (210)[001] symmetric tilt boundary of Ir (fcc), in which the moving element changes", "Diffusion of La along grain boundaries of Ir (fcc), in which the boundary changes", "Diffusion of La along the Σ5 (210)[001] symmetric tilt boundary of metals, in which the host changes"], "method": "Plane-wave PAW r²SCAN in our DFT code, at a cutoff of 570 eV, with no spin–orbit coupling, zero-point energy, tunnelling or entropy. The periodic cell has 150 sites and one defect, 8.6 Å from its images. Its size is fixed, as are the atoms at its second boundary, 13.3 Å away. The perfect crystal's cell has 108 sites, and meshes that are about as dense. A learned potential proposed the defect's forms and the hops between them, some of several atoms at once, within about 4.5 Å of the boundary. An optimiser of ours then relaxed on r²SCAN's forces the forms that might be lowest, and the forms and saddles of the lowest routes, aiming at 0.03 eV/Å, on 5 k-points and with a Gaussian smearing of 0.25 eV. Those runs had no spin. It passed by those of the host's hops that the potential, corrected by the case's DFT results, put about 0.3 eV or more under their route's top. For some lesser hop it found only a path that stays under the route's top, and no saddle. Hops in which atoms pass from site to site in a ring round the cell were left out. Each relaxed hop was traced from end to end, in steps that move no atom by more than about 1 Å, so a short one may have no points but its ends and its top. No frequencies were calculated. Each energy is a single point on 25 k-points, with a search for lower electronic states, extrapolated from a smearing of 0.15 eV. There the program solves a few k-points and interpolates to the rest, and the search's trials take a coarser mesh. The other methods are such single points on r²SCAN's deciding structures, on 25 k-points, scaled to their own volume of Ir: PBEsol (330 eV, lengths × 0.9959) and RPBE (330 eV, lengths × 1.011). Lengths, charges and moments are r²SCAN's. A route is a chain of hops that carries La on without end, at least partly along the named direction, and its migration barrier is its highest point over that defect's lowest form. A guest and its vacancy or extra atom travel together, within about half the cell's width, so routes on which they part are left out. Each activation energy counts from the lowest state in its own cell, so where the boundary binds the mover it can have a higher one than the crystal and still carry more. An activation energy adds the cost of forming that defect from the lowest state of La in the same cell, with the host's atoms taken from or given to the perfect crystal.", "known_errors": "In random cases without a gap, a second search, twice as hard and on another potential, changed the easiest direction's value by 0.03 eV on average (2% of the mean value), and by over 0.1 eV in 4 of 32, and the other direction's by 0.02 eV on average (1% of the mean value), and by over 0.1 eV in 3 of 32. In tests, mostly of metals' grain boundaries, a new search in a cell of about twice the area changed the easiest direction's value by 0.15 eV on average (8% of the mean value), and by over 0.1 eV in 7 of 12, and the other direction's by 0.13 eV on average (6% of the mean value), and by over 0.1 eV in 3 of 11. One ordered boundary or interface at 0 K isn't a real one, which is more disordered and has many routes.", "lab_check": "This sort missed its lab check, of activation energies in metals. Differences between guests in one metal were off by 0.41 eV, or 148% of their measured size. Differences between metals' self-diffusion were off by 0.50 eV, or 54% of their measured size. Most guests' measurements are of the triple product, which includes segregation, and were compared with the route's top over the guest in the perfect crystal. The median of three of our higher-energy boundaries stood for a polycrystal. Each was taken in its easiest direction, though a real polycrystal needs the harder ones too.", "clean_boundary": {"method": "r²SCAN", "crystal": "fcc", "sigma": 5, "disorientation_deg": 36.87, "energy_J_m2": 1.634, "excess_volume_A": 0.4, "work_of_separation_J_m2": 5.07, "roomiest_hole_radius_A": 2.25, "roomiest_hole_radius_in_the_bulk_A": 1.92, "repeat_in_coincidence_cells": 1, "found_by": "A search of 5,099 trials on interatomic potentials, ranked by the learned PET-MAD, varied the grains' slide, the boundary's number of atoms and its repeat, at the crystal's composition. r²SCAN relaxed the lowest candidates, and this is the lowest of those that ended soundly, or the simplest that ties with it."}, "in_the_perfect_crystal": [{"defect": "La on a site", "searched": {"PET-MAD": {"starts": 5, "forms": 1}, "r²SCAN": {"forms": 1}}, "forms": [{"form": "A", "La": {"neighbours_A": {"Ir": [2.82, 2.82, 2.82, 2.82, 2.82, 2.82, 2.82, 2.82, 2.82, 2.82, 2.82, 2.82]}, "next_atom_beyond_those_A": 3.83, "Voronoi_volume_A3": 15.8, "from_the_nearest_Ir_site_A": 0.0, "Bader_charge_e": 1.28}, "over_the_lowest_form_eV": {"r²SCAN": 0.0}}], "lowest_form_over_the_lowest_state_of_La_here_eV": {"r²SCAN": 0.0, "PBEsol": 0.0, "RPBE": 0.0}}, {"defect": "La in place of Ir, with one Ir vacancy", "searched": {"PET-MAD": {"starts": 20, "forms": 6, "paths": 22}, "r²SCAN": {"forms": 2, "paths": 1, "further_tops_looked_at": 1}}, "forms": [{"form": "A", "La": {"neighbours_A": {"Ir": [2.66, 2.66, 2.66, 2.66, 2.88, 2.88, 3.08, 3.08, 3.08, 3.08, 3.3, 3.41, 3.41]}, "next_atom_beyond_those_A": 3.88, "Voronoi_volume_A3": 18.4, "from_the_nearest_Ir_site_A": 0.62, "Bader_charge_e": 1.35}, "emptiest_Ir_site_before_it_was_emptied": {"neighbours_A": {"Ir": [2.72, 2.72, 2.72, 2.72, 2.72, 2.72, 2.72, 2.72, 2.72, 2.72, 2.72, 2.72]}, "next_atom_beyond_those_A": 3.84, "Voronoi_volume_A3": 14.2}, "nearest_atom_to_that_site_now_A": 2.1, "La_to_that_A": 2.1, "over_the_lowest_form_eV": {"r²SCAN": 0.0}}, {"form": "B", "La": {"neighbours_A": {"Ir": [2.81, 2.81, 2.81, 2.82, 2.82, 2.82, 2.82, 2.82, 2.83, 2.83, 2.84, 2.84]}, "next_atom_beyond_those_A": 3.81, "Voronoi_volume_A3": 15.9, "from_the_nearest_Ir_site_A": 0.04, "Bader_charge_e": 1.28}, "emptiest_Ir_site_before_it_was_emptied": {"neighbours_A": {"Ir": [2.72, 2.72, 2.72, 2.72, 2.72, 2.72, 2.72, 2.72, 2.72, 2.72, 2.72, 2.72]}, "next_atom_beyond_those_A": 3.84, "Voronoi_volume_A3": 14.2}, "nearest_atom_to_that_site_now_A": 2.59, "La_to_that_A": 4.67, "over_the_lowest_form_eV": {"r²SCAN": 1.24}}], "lowest_form_over_the_lowest_state_of_La_here_eV": {"r²SCAN": 0.38, "PBEsol": 0.68, "RPBE": 0.43}, "main_hops": [{"hop": 1, "between_forms": ["A", "B"], "atoms_that_move_A": [["Ir", 2.6], ["La", 2.07]], "La_at_the_top": {"neighbours_A": {"Ir": [2.69, 2.69, 2.71, 2.74, 2.85, 2.86, 2.97, 2.98, 2.99, 3.01, 3.08, 3.13]}, "next_atom_beyond_those_A": 3.55, "Voronoi_volume_A3": 17.0, "Bader_charge_e": 1.34}, "top_over_its_two_ends_eV": {"r²SCAN": [2.61, 1.36]}, "top_over_the_lowest_form_eV": {"r²SCAN": 2.61}}], "lowest_route_in_any_direction": {"hops_in_a_repeat": 7, "repeat_A": 2.72, "highest_hop": 1, "migration_barrier_eV": {"r²SCAN": 2.61, "PBEsol": 2.71, "RPBE": 2.41}}}, {"defect": "La as an interstitial, or on a site beside an interstitial Ir atom", "not_calculated": "The learned potential put this defect's forms, and any routes that it found, over 1 eV above another's."}], "at_the_boundary": [{"defect": "La on a site", "searched": {"PET-MAD": {"starts": 26, "forms": 10}, "r²SCAN": {"forms": 1}}, "forms": [{"form": "A", "La": {"height_A": 0.03, "neighbours_A": {"Ir": [2.94, 2.94, 2.94, 2.94, 2.94, 2.95, 2.95, 2.95, 2.95, 2.95, 2.98, 2.99]}, "next_atom_beyond_those_A": 3.79, "Voronoi_volume_A3": 18.9, "from_the_nearest_Ir_site_A": 0.02, "Bader_charge_e": 1.46}, "over_the_lowest_form_eV": {"r²SCAN": 0.0}}], "lowest_form_over_the_lowest_state_of_La_here_eV": {"r²SCAN": 1.78, "PBEsol": 1.57, "RPBE": 1.58}}, {"defect": "La in place of Ir, with one Ir vacancy", "searched": {"PET-MAD": {"starts": 224, "forms": 214, "paths": 468}, "r²SCAN": {"forms": 23, "paths": 16, "further_tops_looked_at": 6}}, "forms": [{"form": "A", "La": {"height_A": 0.03, "neighbours_A": {"Ir": [2.89, 2.91, 2.91]}, "next_atom_beyond_those_A": 3.22, "Voronoi_volume_A3": 22.5, "from_the_nearest_Ir_site_A": 1.21, "Bader_charge_e": 1.63}, "emptiest_Ir_site_before_it_was_emptied": {"height_A": 1.23, "neighbours_A": {"Ir": [2.41, 2.62, 2.62, 2.63, 2.64, 2.69, 2.69, 2.81, 2.87, 2.87]}, "next_atom_beyond_those_A": 3.68, "Voronoi_volume_A3": 15.0}, "nearest_atom_to_that_site_now_A": 1.21, "La_to_that_A": 1.21, "over_the_lowest_form_eV": {"r²SCAN": 0.0}}, {"form": "B", "La": {"height_A": 1.04, "neighbours_A": {"Ir": [2.7, 2.83, 2.89, 2.96, 3.03, 3.05, 3.21, 3.21, 3.23, 3.27, 3.31]}, "next_atom_beyond_those_A": 3.55, "Voronoi_volume_A3": 21.8, "from_the_nearest_Ir_site_A": 0.93, "Bader_charge_e": 1.55}, "emptiest_Ir_site_before_it_was_emptied": {"height_A": 0.02, "neighbours_A": {"Ir": [2.8, 2.8, 2.8, 2.8, 2.81, 2.83, 2.85, 2.85, 2.87, 2.87, 2.92, 2.94]}, "next_atom_beyond_those_A": 3.84, "Voronoi_volume_A3": 16.9}, "nearest_atom_to_that_site_now_A": 1.99, "La_to_that_A": 1.99, "over_the_lowest_form_eV": {"r²SCAN": 2.25}}, {"form": "C", "La": {"height_A": 0.25, "neighbours_A": {"Ir": [2.69, 2.78, 2.78, 2.97, 2.97, 3.02, 3.23, 3.23, 3.26, 3.26, 3.28]}, "next_atom_beyond_those_A": 3.53, "Voronoi_volume_A3": 21.3, "from_the_nearest_Ir_site_A": 0.57, "Bader_charge_e": 1.47}, "emptiest_Ir_site_before_it_was_emptied": {"height_A": 1.23, "neighbours_A": {"Ir": [2.41, 2.62, 2.62, 2.63, 2.64, 2.69, 2.69, 2.81, 2.87, 2.87]}, "next_atom_beyond_those_A": 3.68, "Voronoi_volume_A3": 15.0}, "nearest_atom_to_that_site_now_A": 2.25, "La_to_that_A": 2.25, "over_the_lowest_form_eV": {"r²SCAN": 2.56}}, {"form": "D", "La": {"height_A": 0.16, "neighbours_A": {"Ir": [2.74, 2.81, 2.85, 2.93, 2.97, 3.01, 3.03, 3.12, 3.12, 3.15, 3.21]}, "next_atom_beyond_those_A": 3.52, "Voronoi_volume_A3": 20.3, "from_the_nearest_Ir_site_A": 0.43, "Bader_charge_e": 1.47}, "emptiest_Ir_site_before_it_was_emptied": {"height_A": 1.23, "neighbours_A": {"Ir": [2.41, 2.62, 2.62, 2.63, 2.64, 2.69, 2.69, 2.81, 2.87, 2.87]}, "next_atom_beyond_those_A": 3.68, "Voronoi_volume_A3": 15.0}, "nearest_atom_to_that_site_now_A": 2.36, "La_to_that_A": 2.44, "over_the_lowest_form_eV": {"r²SCAN": 2.73}}, {"form": "E", "La": {"height_A": 0.05, "neighbours_A": {"Ir": [2.93, 2.94, 2.94, 2.95, 2.95, 2.95, 2.96, 2.96, 2.96, 2.97, 2.97, 3.0]}, "next_atom_beyond_those_A": 3.8, "Voronoi_volume_A3": 19.0, "from_the_nearest_Ir_site_A": 0.06, "Bader_charge_e": 1.46}, "emptiest_Ir_site_before_it_was_emptied": {"height_A": 2.81, "neighbours_A": {"Ir": [2.62, 2.62, 2.71, 2.71, 2.71, 2.72, 2.73, 2.74, 2.74, 2.74, 2.74, 2.94]}, "next_atom_beyond_those_A": 3.82, "Voronoi_volume_A3": 14.3}, "nearest_atom_to_that_site_now_A": 2.31, "La_to_that_A": 4.8, "over_the_lowest_form_eV": {"r²SCAN": 3.2}}, {"form": "F", "La": {"height_A": 0.03, "neighbours_A": {"Ir": [2.97, 3.08, 3.11, 3.12, 3.22, 3.32, 3.33, 3.43, 3.44, 3.47, 3.48, 3.58, 3.58, 3.71, 3.72]}, "next_atom_beyond_those_A": 3.86, "Voronoi_volume_A3": 25.4, "from_the_nearest_Ir_site_A": 1.24, "Bader_charge_e": 1.7}, "emptiest_Ir_site_before_it_was_emptied": {"height_A": 0.02, "neighbours_A": {"Ir": [2.8, 2.8, 2.8, 2.8, 2.81, 2.83, 2.85, 2.85, 2.87, 2.87, 2.92, 2.94]}, "next_atom_beyond_those_A": 3.84, "Voronoi_volume_A3": 16.9}, "nearest_atom_to_that_site_now_A": 2.27, "La_to_that_A": 2.27, "host_atoms_well_off_their_sites": 2, "over_the_lowest_form_eV": {"r²SCAN": 3.35}}, {"form": "G", "La": {"height_A": 0.03, "neighbours_A": {"Ir": [2.56, 2.8, 2.8, 2.84]}, "next_atom_beyond_those_A": 3.28, "Voronoi_volume_A3": 23.6, "from_the_nearest_Ir_site_A": 1.45, "Bader_charge_e": 1.54}, "emptiest_Ir_site_before_it_was_emptied": {"height_A": 0.02, "neighbours_A": {"Ir": [2.8, 2.8, 2.8, 2.8, 2.81, 2.83, 2.85, 2.85, 2.87, 2.87, 2.92, 2.94]}, "next_atom_beyond_those_A": 3.84, "Voronoi_volume_A3": 16.9}, "nearest_atom_to_that_site_now_A": 2.21, "La_to_that_A": 2.21, "host_atoms_well_off_their_sites": 1, "over_the_lowest_form_eV": {"r²SCAN": 3.75}}], "lowest_form_over_the_lowest_state_of_La_here_eV": {"r²SCAN": 0.0, "PBEsol": 0.0, "RPBE": 0.0}, "main_hops": [{"hop": 1, "between_forms": ["B", "E"], "atoms_that_move_A": [["Ir", 2.55], ["La", 1.98]], "La_at_the_top": {"height_A": 0.23, "neighbours_A": {"Ir": [2.85, 2.89, 2.91, 2.91, 2.94, 2.97, 2.98, 3.13, 3.15, 3.16, 3.18, 3.18]}, "next_atom_beyond_those_A": 3.72, "Voronoi_volume_A3": 20.3, "Bader_charge_e": 1.51}, "top_over_its_two_ends_eV": {"r²SCAN": [1.77, 0.81]}, "top_over_the_lowest_form_eV": {"r²SCAN": 4.01}}, {"hop": 2, "between_forms": ["D", "one that isn't listed"], "atoms_that_move_A": [["Ir", 2.74]], "Ir_at_the_top": {"height_A": 1.26, "neighbours_A": {"Ir": [2.53, 2.54, 2.55, 2.64, 2.72]}, "next_atom_beyond_those_A": 3.08, "Voronoi_volume_A3": 19.1, "Bader_charge_e": -0.07}, "top_over_the_lowest_form_eV": {"r²SCAN": 4.04}}, {"hop": 3, "between_forms": ["D", "E"], "atoms_that_move_A": [["Ir", 2.21]], "Ir_at_the_top": {"height_A": 1.77, "neighbours_A": {"Ir": [2.51, 2.51, 2.52, 2.61, 2.68, 2.86, 3.04]}, "next_atom_beyond_those_A": 3.27, "Voronoi_volume_A3": 17.7, "Bader_charge_e": -0.03}, "top_over_its_two_ends_eV": {"r²SCAN": [1.36, 0.9]}, "top_over_the_lowest_form_eV": {"r²SCAN": 4.1}}, {"hop": 4, "between_forms": ["G", "C"], "atoms_that_move_A": [["Ir", 2.39], ["La", 1.74]], "La_at_the_top": {"height_A": 0.05, "neighbours_A": {"Ir": [2.63, 2.77, 2.79, 2.97, 3.01, 3.11, 3.14, 3.18, 3.19, 3.26]}, "next_atom_beyond_those_A": 3.39, "Voronoi_volume_A3": 21.1, "Bader_charge_e": 1.45}, "top_over_its_two_ends_eV": {"r²SCAN": [0.64, 1.84]}, "top_over_the_lowest_form_eV": {"r²SCAN": 4.39}}, {"hop": 5, "between_forms": ["one that isn't listed", "one that isn't listed"], "atoms_that_move_A": [["Ir", 2.41]], "Ir_at_the_top": {"height_A": 0.42, "neighbours_A": {"Ir": [2.51, 2.53, 2.58, 2.74, 2.79, 2.79, 2.9]}, "next_atom_beyond_those_A": 3.4, "Voronoi_volume_A3": 20.0, "Bader_charge_e": 0.04}, "top_over_the_lowest_form_eV": {"r²SCAN": 4.57}}, {"hop": 6, "between_forms": ["one that isn't listed", "one that isn't listed"], "atoms_that_move_A": [["Ir", 1.59]], "Ir_at_the_top": {"height_A": 0.9, "neighbours_A": {"Ir": [2.49, 2.53, 2.6, 2.71, 2.74, 2.88, 3.06]}, "next_atom_beyond_those_A": 3.32, "Voronoi_volume_A3": 19.0, "Bader_charge_e": 0.03}, "top_over_the_lowest_form_eV": {"r²SCAN": 4.62}}, {"hop": 7, "between_forms": ["F", "G"], "atoms_that_move_A": [["Ir", 1.81], ["Ir", 0.86]], "Ir_at_the_top": {"height_A": 0.03, "neighbours_A": {"Ir": [2.33, 2.33, 2.42, 2.54, 2.55]}, "next_atom_beyond_those_A": 2.99, "Voronoi_volume_A3": 15.8, "Bader_charge_e": -0.21}, "top_over_its_two_ends_eV": {"r²SCAN": [1.28, 0.88]}, "top_over_the_lowest_form_eV": {"r²SCAN": 4.63}}], "lowest_route_along_[001]": {"hops_in_a_repeat": 10, "repeat_A": {"[001]": 3.85, "[1-20]": 0.0}, "highest_hop": 3, "migration_barrier_eV": {"r²SCAN": 4.1, "PBEsol": 4.14, "RPBE": 3.77}}, "lowest_route_along_[1-20]": {"hops_in_a_repeat": 16, "repeat_A": {"[001]": 1.92, "[1-20]": 4.3}, "highest_hop": 7, "migration_barrier_eV": {"r²SCAN": 4.63, "PBEsol": 4.98, "RPBE": 4.21}}}, {"defect": "La as an interstitial, or on a site beside an interstitial Ir atom", "searched": {"PET-MAD": {"starts": 156, "forms": 121, "paths": 704}, "r²SCAN": {"forms": 23, "paths": 19, "further_tops_looked_at": 27}}, "forms": [{"form": "A", "La": {"height_A": 0.03, "neighbours_A": {"Ir": [2.91, 2.92, 2.95, 2.95, 2.95, 2.96, 2.96, 2.96, 2.96, 2.97, 3.03, 3.04]}, "next_atom_beyond_those_A": 3.63, "Voronoi_volume_A3": 19.1, "from_the_nearest_Ir_site_A": 0.01, "Bader_charge_e": 1.47}, "Ir_atom_farthest_off_a_site": {"height_A": 0.03, "neighbours_A": {"Ir": [2.41, 2.41, 2.51, 2.51, 2.51, 2.52, 2.65, 2.7, 2.73]}, "next_atom_beyond_those_A": 3.29, "Voronoi_volume_A3": 13.1, "from_the_nearest_Ir_site_A": 2.1}, "La_to_that_A": 4.68, "host_atoms_well_off_their_sites": 1, "over_the_lowest_form_eV": {"r²SCAN": 0.0}}, {"form": "B", "La": {"height_A": 0.03, "neighbours_A": {"Ir": [2.85, 2.87, 2.91, 2.93, 2.95, 2.97, 3.0, 3.0, 3.0, 3.08, 3.09, 3.11, 3.11]}, "next_atom_beyond_those_A": 3.7, "Voronoi_volume_A3": 19.0, "from_the_nearest_Ir_site_A": 0.14, "Bader_charge_e": 1.48}, "Ir_atom_farthest_off_a_site": {"height_A": 0.08, "neighbours_A": {"Ir": [2.43, 2.46, 2.52, 2.52, 2.56, 2.57, 2.57, 2.77], "La": [2.91]}, "next_atom_beyond_those_A": 3.08, "Voronoi_volume_A3": 13.4, "from_the_nearest_Ir_site_A": 2.16}, "La_to_that_A": 2.91, "host_atoms_well_off_their_sites": 1, "over_the_lowest_form_eV": {"r²SCAN": 0.04}}, {"form": "C", "La": {"height_A": 1.25, "neighbours_A": {"Ir": [2.78, 2.82, 2.84, 2.87, 2.88, 3.02, 3.06, 3.07, 3.18, 3.19, 3.25, 3.31, 3.39, 3.46, 3.49]}, "next_atom_beyond_those_A": 3.81, "Voronoi_volume_A3": 19.1, "from_the_nearest_Ir_site_A": 0.62, "Bader_charge_e": 1.46}, "Ir_atom_farthest_off_a_site": {"height_A": 0.01, "neighbours_A": {"Ir": [2.38, 2.44, 2.48, 2.5, 2.54, 2.59, 2.7, 2.75, 2.8]}, "next_atom_beyond_those_A": 3.22, "Voronoi_volume_A3": 13.4, "from_the_nearest_Ir_site_A": 2.1}, "La_to_that_A": 4.04, "host_atoms_well_off_their_sites": 1, "over_the_lowest_form_eV": {"r²SCAN": 0.3}}, {"form": "D", "La": {"height_A": 0.17, "neighbours_A": {"Ir": [2.76, 2.83, 2.83, 2.92, 3.0, 3.01, 3.02, 3.07, 3.1, 3.1, 3.15, 3.2, 3.33, 3.4]}, "next_atom_beyond_those_A": 3.62, "Voronoi_volume_A3": 19.2, "from_the_nearest_Ir_site_A": 0.38, "Bader_charge_e": 1.47}, "Ir_atom_farthest_off_a_site": {"height_A": 0.31, "neighbours_A": {"Ir": [2.43, 2.53, 2.56, 2.57, 2.57, 2.58, 2.61, 2.79, 2.89], "La": [2.83]}, "next_atom_beyond_those_A": 3.4, "Voronoi_volume_A3": 13.7, "from_the_nearest_Ir_site_A": 2.11}, "La_to_that_A": 2.83, "host_atoms_well_off_their_sites": 3, "over_the_lowest_form_eV": {"r²SCAN": 0.82}}, {"form": "E", "La": {"height_A": 0.02, "neighbours_A": {"Ir": [2.73, 2.74, 2.74, 2.74, 2.84, 2.85]}, "next_atom_beyond_those_A": 3.22, "Voronoi_volume_A3": 19.9, "from_the_nearest_Ir_site_A": 1.57, "Bader_charge_e": 1.42}, "Ir_atom_farthest_off_a_site": {"height_A": 0.04, "neighbours_A": {"Ir": [2.49, 2.49, 2.53, 2.58, 2.58, 2.61, 3.0, 3.02, 3.09], "La": [2.74]}, "next_atom_beyond_those_A": 3.32, "Voronoi_volume_A3": 15.2, "from_the_nearest_Ir_site_A": 2.04}, "La_to_that_A": 2.74, "host_atoms_well_off_their_sites": 3, "over_the_lowest_form_eV": {"r²SCAN": 1.81}}, {"form": "F", "La": {"height_A": 0.22, "neighbours_A": {"Ir": [2.88, 2.91, 2.93, 2.93, 2.95, 3.04, 3.05, 3.06, 3.21, 3.28, 3.29, 3.34, 3.37, 3.48]}, "next_atom_beyond_those_A": 3.77, "Voronoi_volume_A3": 20.9, "from_the_nearest_Ir_site_A": 0.47, "Bader_charge_e": 1.55}, "Ir_atom_farthest_off_a_site": {"height_A": 0.25, "neighbours_A": {"Ir": [2.42, 2.51, 2.53, 2.6, 2.61, 2.63, 2.67, 2.69, 2.8]}, "next_atom_beyond_those_A": 3.21, "Voronoi_volume_A3": 14.2, "from_the_nearest_Ir_site_A": 2.03}, "La_to_that_A": 3.21, "host_atoms_well_off_their_sites": 3, "over_the_lowest_form_eV": {"r²SCAN": 1.9}}, {"form": "G", "La": {"height_A": 0.13, "neighbours_A": {"Ir": [2.84, 2.87, 2.88, 2.92, 2.98, 3.0, 3.16, 3.17, 3.27, 3.28, 3.32, 3.33, 3.48, 3.5]}, "next_atom_beyond_those_A": 3.74, "Voronoi_volume_A3": 21.3, "from_the_nearest_Ir_site_A": 0.52, "Bader_charge_e": 1.55}, "Ir_atom_farthest_off_a_site": {"height_A": 0.3, "neighbours_A": {"Ir": [2.41, 2.57, 2.57, 2.58, 2.58, 2.61, 2.62, 2.67, 2.82]}, "next_atom_beyond_those_A": 3.48, "Voronoi_volume_A3": 14.3, "from_the_nearest_Ir_site_A": 2.04}, "La_to_that_A": 3.48, "host_atoms_well_off_their_sites": 2, "over_the_lowest_form_eV": {"r²SCAN": 1.94}}, {"form": "H", "La": {"height_A": 0.99, "neighbours_A": {"Ir": [2.74, 2.8, 2.94, 2.97, 3.04, 3.11, 3.24, 3.27, 3.34, 3.36, 3.41]}, "next_atom_beyond_those_A": 3.62, "Voronoi_volume_A3": 22.3, "from_the_nearest_Ir_site_A": 0.94, "Bader_charge_e": 1.57}, "Ir_atom_farthest_off_a_site": {"height_A": 0.02, "neighbours_A": {"Ir": [2.42, 2.45, 2.51, 2.53, 2.53, 2.57, 2.63, 2.66, 2.72]}, "next_atom_beyond_those_A": 3.24, "Voronoi_volume_A3": 13.2, "from_the_nearest_Ir_site_A": 2.14}, "La_to_that_A": 4.56, "host_atoms_well_off_their_sites": 2, "over_the_lowest_form_eV": {"r²SCAN": 1.97}}], "lowest_form_over_the_lowest_state_of_La_here_eV": {"r²SCAN": 3.4, "PBEsol": 3.23, "RPBE": 3.02}, "main_hops": [{"hop": 1, "between_forms": ["H", "F"], "atoms_that_move_A": [["La", 1.52], ["Ir", 0.96]], "La_at_the_top": {"height_A": 0.63, "neighbours_A": {"Ir": [2.74, 2.76, 2.91, 2.97, 3.07, 3.08, 3.11, 3.26, 3.34, 3.39, 3.42, 3.43]}, "next_atom_beyond_those_A": 3.81, "Voronoi_volume_A3": 22.2, "Bader_charge_e": 1.56}, "top_over_its_two_ends_eV": {"r²SCAN": [0.09, 0.15]}, "top_over_the_lowest_form_eV": {"r²SCAN": 2.06}}, {"hop": 2, "between_forms": ["E", "D"], "atoms_that_move_A": [["Ir", 2.19], ["Ir", 2.16], ["La", 1.98], ["Ir", 1.92]], "La_at_the_top": {"height_A": 0.03, "neighbours_A": {"Ir": [2.64, 2.64, 2.7, 2.84, 2.96]}, "next_atom_beyond_those_A": 3.28, "Voronoi_volume_A3": 21.1, "Bader_charge_e": 1.48}, "top_over_its_two_ends_eV": {"r²SCAN": [0.52, 1.5]}, "top_over_the_lowest_form_eV": {"r²SCAN": 2.33}}, {"hop": 3, "between_forms": ["H", "C"], "atoms_that_move_A": [["Ir", 2.63]], "Ir_at_the_top": {"height_A": 0.01, "neighbours_A": {"Ir": [2.38, 2.39, 2.63, 2.64, 2.64, 2.64, 2.76, 2.88, 2.96]}, "next_atom_beyond_those_A": 3.35, "Voronoi_volume_A3": 15.6, "Bader_charge_e": -0.09}, "top_over_its_two_ends_eV": {"r²SCAN": [0.45, 2.11]}, "top_over_the_lowest_form_eV": {"r²SCAN": 2.41}}, {"hop": 4, "between_forms": ["B", "G"], "atoms_that_move_A": [["Ir", 2.63], ["Ir", 2.63]], "Ir_at_the_top": {"height_A": 0.01, "neighbours_A": {"Ir": [2.39, 2.39, 2.51, 2.63, 2.7, 2.74, 2.74, 2.77, 3.04, 3.04]}, "next_atom_beyond_those_A": 3.56, "Voronoi_volume_A3": 14.6, "Bader_charge_e": -0.03}, "top_over_its_two_ends_eV": {"r²SCAN": [2.71, 0.82]}, "top_over_the_lowest_form_eV": {"r²SCAN": 2.75}}], "lowest_route_along_[001]": {"hops_in_a_repeat": 13, "repeat_A": {"[001]": 3.85, "[1-20]": 0.0}, "highest_hop": 3, "migration_barrier_eV": {"r²SCAN": 2.41, "PBEsol": 2.67, "RPBE": 2.2}}, "lowest_route_along_[1-20]": {"hops_in_a_repeat": 9, "repeat_A": {"[001]": 1.92, "[1-20]": 4.3}, "highest_hop": 4, "migration_barrier_eV": {"r²SCAN": 2.75, "PBEsol": 2.95, "RPBE": 2.5}}}], "result": {"in the perfect crystal": {"carried_in_r²SCAN_by": "La in place of Ir, with one Ir vacancy", "activation_energy_eV": {"r²SCAN": 2.99, "PBEsol": 3.39, "RPBE": 2.84}}, "along [001]": {"carried_in_r²SCAN_by": "La in place of Ir, with one Ir vacancy", "activation_energy_eV": {"r²SCAN": 4.1, "PBEsol": 4.14, "RPBE": 3.77}}, "along [1-20]": {"carried_in_r²SCAN_by": "La in place of Ir, with one Ir vacancy", "activation_energy_eV": {"r²SCAN": 4.63, "PBEsol": 4.98, "RPBE": 4.21}}, "segregation_energy_eV_negative_if_bound": {"r²SCAN": -4.91, "PBEsol": -4.6, "RPBE": -4.48}, "easiest_top_over_the_lowest_state_in_the_perfect_crystal_eV": {"r²SCAN": -0.81, "PBEsol": -0.46, "RPBE": -0.72}, "easiest_direction_less_the_perfect_crystal_eV": {"r²SCAN": 1.1, "PBEsol": 0.75, "RPBE": 0.92}, "agreement": "The methods agree on the sign. In r²SCAN, PBEsol and RPBE the activation energy is higher along the boundary. They span 0.35 eV, or 32% of the largest.", "with_the_segregation_energy_counted": {"about": "That difference plus the segregation energy is the change in the activation energy of the flux of La, while it's dilute and in equilibrium with the perfect crystal. A strongly bound one soon fills its sites, and then gains less.", "easiest_direction_less_the_perfect_crystal_eV": {"r²SCAN": -3.81, "PBEsol": -3.85, "RPBE": -3.56}, "agreement": "The methods agree on the sign. In r²SCAN, PBEsol and RPBE that flux has a lower activation energy along the boundary. They span 0.29 eV, or 8% of the largest."}, "second_code": "On the same structures and the relaxations' k-points, r²SCAN gives the easiest route a migration barrier of 4.11 eV in our DFT code and 4.09 eV in VASP, 0% apart.", "log10_rates": {"about": "The common logarithm of (kT/h) exp(−E/kT), per second, with that activation energy as E. The prefactor is assumed, and entropies and correlation are left out, so it may be off by a few powers of ten.", "at_100_C": {"easiest direction": {"r²SCAN": -42.5, "PBEsol": -43.0, "RPBE": -38.0, "spread": 5.0}, "perfect crystal": {"r²SCAN": -27.5, "PBEsol": -32.9, "RPBE": -25.5, "spread": 7.4}}, "at_400_C": {"easiest direction": {"r²SCAN": -17.5, "PBEsol": -17.8, "RPBE": -15.1, "spread": 2.7}, "perfect crystal": {"r²SCAN": -9.2, "PBEsol": -12.2, "RPBE": -8.1, "spread": 4.1}}}}, "structures": {"of": "La in place of Ir, with one Ir vacancy, at the boundary, relaxed in r²SCAN", "cell_A": [[9.6125, 4.2988, 0.0], [0.0, 8.5976, 0.0], [0.0, 0.0, 26.6006]], "boundary_at_z_A": 13.3, "symbols": "Ir Ir Ir Ir Ir Ir Ir Ir Ir Ir Ir Ir Ir Ir Ir Ir Ir Ir Ir Ir Ir Ir Ir Ir Ir Ir Ir Ir Ir Ir Ir Ir Ir Ir Ir Ir Ir Ir Ir Ir Ir Ir Ir Ir Ir Ir Ir Ir Ir Ir Ir Ir Ir Ir Ir Ir Ir Ir Ir Ir Ir Ir Ir Ir Ir Ir Ir Ir Ir Ir Ir Ir Ir Ir Ir Ir Ir Ir Ir Ir Ir Ir Ir Ir Ir Ir Ir Ir Ir Ir Ir Ir Ir Ir Ir Ir Ir Ir Ir Ir Ir Ir Ir Ir Ir Ir Ir Ir Ir Ir Ir Ir Ir Ir Ir Ir Ir Ir Ir Ir Ir Ir Ir Ir Ir Ir Ir Ir Ir Ir Ir Ir Ir Ir Ir Ir Ir Ir Ir Ir Ir Ir Ir Ir Ir Ir Ir Ir La", "lowest_form_A": [[3.84, 0.48, 1.17], [3.84, 3.02, 1.84], [3.84, 3.0, 24.7], [3.84, 0.45, 25.37], [1.92, 2.21, 26.58], [5.77, 4.78, 1.17], [5.77, 7.32, 1.84], [5.77, 7.3, 24.7], [5.77, 4.75, 25.37], [3.84, 6.51, 26.58], [7.69, 9.08, 1.17], [7.69, 11.62, 1.84], [7.69, 11.59, 24.7], [7.69, 9.05, 25.37], [5.77, 10.81, 26.58], [9.61, 4.78, 1.17], [9.61, 7.32, 1.84], [9.61, 7.3, 24.7], [9.61, 4.75, 25.37], [7.69, 6.51, 26.58], [11.54, 9.08, 1.17], [11.54, 11.62, 1.84], [11.54, 11.59, 24.7], [11.54, 9.05, 25.37], [9.61, 10.81, 26.58], [1.92, 1.3, 2.75], [1.92, 3.86, 3.64], [3.84, 2.16, 4.46], [1.92, 0.44, 5.33], [1.92, 3.02, 6.24], [3.84, 1.31, 7.02], [3.83, 3.88, 7.94], [1.92, 2.19, 8.84], [3.84, 0.48, 9.6], [1.92, 1.28, 11.36], [3.8, 3.02, 10.57], [4.07, 1.94, 13.27], [1.92, 1.27, 15.18], [3.8, 3.0, 15.96], [3.84, 0.46, 16.94], [1.92, 2.17, 17.7], [3.84, 3.87, 18.61], [3.84, 1.29, 19.52], [1.92, 3.0, 20.29], [1.92, 0.41, 21.21], [3.85, 2.14, 22.08], [1.92, 3.83, 22.9], [1.92, 1.27, 23.78], [3.84, 5.6, 2.76], [3.85, 8.15, 3.64], [5.77, 6.46, 4.46], [3.85, 4.73, 5.34], [3.84, 7.31, 6.23], [5.78, 5.61, 7.03], [5.77, 8.19, 7.91], [3.84, 6.46, 8.8], [5.75, 4.75, 9.59], [5.78, 7.34, 10.46], [3.9, 5.61, 11.37], [3.89, 8.15, 12.04], [5.77, 6.38, 13.27], [3.89, 8.14, 14.49], [3.9, 5.6, 15.17], [5.78, 7.32, 16.08], [5.75, 4.73, 16.94], [3.84, 6.44, 17.74], [5.77, 8.17, 18.63], [5.78, 5.59, 19.51], [3.85, 7.29, 20.3], [3.85, 4.71, 21.2], [5.77, 6.43, 22.08], [3.85, 8.13, 22.89], [3.84, 5.57, 23.78], [5.77, 9.9, 2.75], [5.77, 12.46, 3.64], [7.69, 10.75, 4.46], [5.76, 9.03, 5.33], [5.76, 11.62, 6.22], [7.68, 9.91, 7.03], [7.69, 12.49, 7.91], [5.76, 10.76, 8.77], [7.7, 9.05, 9.59], [7.67, 11.64, 10.46], [5.8, 9.9, 11.36], [5.76, 12.43, 12.06], [7.68, 10.68, 13.27], [5.76, 12.42, 14.48], [5.8, 9.88, 15.18], [7.68, 11.62, 16.08], [7.7, 9.03, 16.94], [5.76, 10.74, 17.77], [7.69, 12.47, 18.63], [7.68, 9.89, 19.51], [5.76, 11.6, 20.32], [5.76, 9.01, 21.21], [7.69, 10.73, 22.08], [5.77, 12.43, 22.89], [5.77, 9.88, 23.79], [7.69, 5.6, 2.75], [7.69, 8.16, 3.64], [9.61, 6.46, 4.46], [7.69, 4.73, 5.33], [7.7, 7.32, 6.22], [9.62, 5.61, 7.02], [9.62, 8.18, 7.94], [7.69, 6.46, 8.77], [9.62, 4.77, 9.6], [9.65, 7.32, 10.57], [7.66, 5.6, 11.36], [7.7, 8.13, 12.06], [9.38, 6.24, 13.27], [7.7, 8.12, 14.48], [7.66, 5.59, 15.18], [9.65, 7.3, 15.97], [9.62, 4.76, 16.94], [7.69, 6.45, 17.77], [9.62, 8.17, 18.61], [9.62, 5.59, 19.52], [7.7, 7.3, 20.32], [7.69, 4.71, 21.21], [9.61, 6.44, 22.08], [7.69, 8.14, 22.9], [7.69, 5.58, 23.79], [9.61, 9.9, 2.76], [9.61, 12.45, 3.64], [11.54, 10.75, 4.48], [9.61, 9.03, 5.34], [9.61, 11.61, 6.23], [11.54, 9.9, 7.04], [11.54, 12.49, 7.92], [9.62, 10.76, 8.8], [11.54, 9.04, 9.69], [11.54, 11.57, 10.53], [9.56, 9.91, 11.37], [9.57, 12.45, 12.04], [11.54, 11.09, 13.26], [9.57, 12.44, 14.49], [9.56, 9.9, 15.17], [11.54, 11.56, 16.01], [11.54, 9.03, 16.85], [9.62, 10.74, 17.74], [11.54, 12.47, 18.62], [11.54, 9.88, 19.5], [9.61, 11.59, 20.31], [9.61, 9.01, 21.2], [11.54, 10.73, 22.06], [9.61, 12.43, 22.89], [9.61, 9.87, 23.78], [1.92, 3.9, 13.27]], "top_of_the_easiest_route_A": [[3.84, 0.48, 1.17], [3.84, 3.02, 1.84], [3.84, 3.0, 24.7], [3.84, 0.45, 25.37], [1.92, 2.21, 26.58], [5.77, 4.78, 1.17], [5.77, 7.32, 1.84], [5.77, 7.3, 24.7], [5.77, 4.75, 25.37], [3.84, 6.51, 26.58], [7.69, 9.08, 1.17], [7.69, 11.62, 1.84], [7.69, 11.59, 24.7], [7.69, 9.05, 25.37], [5.77, 10.81, 26.58], [9.61, 4.78, 1.17], [9.61, 7.32, 1.84], [9.61, 7.3, 24.7], [9.61, 4.75, 25.37], [7.69, 6.51, 26.58], [11.54, 9.08, 1.17], [11.54, 11.62, 1.84], [11.54, 11.59, 24.7], [11.54, 9.05, 25.37], [9.61, 10.81, 26.58], [1.93, 1.3, 2.74], [1.95, 3.86, 3.63], [3.87, 2.16, 4.44], [1.95, 0.44, 5.32], [1.96, 3.03, 6.2], [3.87, 1.32, 7.0], [3.89, 3.91, 7.87], [1.97, 2.19, 8.74], [3.93, 0.46, 9.58], [3.92, 3.05, 10.39], [2.0, 1.18, 11.16], [1.56, 3.96, 14.17], [1.84, 1.24, 15.28], [3.79, 3.01, 16.09], [3.79, 0.44, 16.93], [1.87, 2.15, 17.78], [3.79, 3.88, 18.67], [3.8, 1.28, 19.54], [1.88, 2.99, 20.33], [1.89, 0.4, 21.22], [3.82, 2.13, 22.1], [1.9, 3.83, 22.91], [1.91, 1.27, 23.8], [3.85, 5.6, 2.75], [3.86, 8.16, 3.64], [5.79, 6.46, 4.44], [3.88, 4.74, 5.33], [3.88, 7.32, 6.22], [5.82, 5.62, 7.0], [5.82, 8.18, 7.89], [3.9, 6.46, 8.78], [5.84, 4.78, 9.56], [5.87, 7.32, 10.48], [3.93, 5.56, 11.36], [3.93, 8.09, 12.04], [5.74, 6.38, 13.32], [3.79, 8.1, 14.47], [3.75, 5.5, 15.09], [5.7, 7.28, 16.05], [5.7, 4.74, 16.98], [3.78, 6.42, 17.75], [5.72, 8.15, 18.64], [5.73, 5.58, 19.54], [3.81, 7.28, 20.31], [3.81, 4.7, 21.22], [5.75, 6.43, 22.1], [3.83, 8.13, 22.9], [3.84, 5.57, 23.79], [5.78, 9.9, 2.74], [5.79, 12.46, 3.63], [7.71, 10.76, 4.45], [5.79, 9.03, 5.32], [5.8, 11.62, 6.2], [7.72, 9.91, 7.0], [7.74, 12.49, 7.89], [5.83, 10.77, 8.75], [7.76, 9.04, 9.56], [7.76, 11.64, 10.46], [5.86, 9.91, 11.33], [5.93, 12.54, 12.03], [7.6, 10.71, 13.32], [5.77, 12.45, 14.5], [5.73, 9.86, 15.22], [7.63, 11.58, 16.09], [7.65, 9.02, 16.98], [5.7, 10.74, 17.77], [7.64, 12.46, 18.65], [7.64, 9.88, 19.54], [5.73, 11.58, 20.33], [5.74, 9.0, 21.22], [7.66, 10.73, 22.09], [5.75, 12.43, 22.9], [5.76, 9.87, 23.8], [7.7, 5.6, 2.74], [7.71, 8.16, 3.63], [9.63, 6.46, 4.45], [7.72, 4.73, 5.32], [7.73, 7.32, 6.2], [9.66, 5.62, 7.0], [9.65, 8.2, 7.92], [7.78, 6.49, 8.76], [9.64, 4.78, 9.54], [10.27, 7.57, 11.54], [7.89, 5.7, 11.35], [7.79, 8.19, 12.06], [9.49, 6.28, 13.55], [7.6, 8.11, 14.48], [7.61, 5.58, 15.24], [9.55, 7.27, 16.05], [9.54, 4.72, 17.0], [7.64, 6.44, 17.8], [9.57, 8.16, 18.64], [9.57, 5.58, 19.55], [7.66, 7.29, 20.33], [7.66, 4.7, 21.23], [9.59, 6.43, 22.1], [7.67, 8.13, 22.9], [7.68, 5.58, 23.8], [9.62, 9.89, 2.76], [9.63, 12.46, 3.64], [11.56, 10.76, 4.46], [9.65, 9.03, 5.32], [9.65, 11.61, 6.22], [11.58, 9.9, 7.03], [11.58, 12.48, 7.91], [9.67, 10.75, 8.77], [11.56, 8.99, 9.66], [11.6, 11.53, 10.51], [9.62, 9.99, 11.35], [9.7, 12.51, 12.06], [11.58, 10.74, 13.21], [9.52, 12.41, 14.49], [9.48, 9.91, 15.18], [11.48, 11.58, 16.05], [11.46, 9.01, 16.86], [9.56, 10.73, 17.77], [11.5, 12.45, 18.64], [11.49, 9.87, 19.52], [9.57, 11.58, 20.32], [9.59, 9.01, 21.23], [11.51, 10.72, 22.09], [9.59, 12.43, 22.9], [9.6, 9.87, 23.8], [3.58, 2.38, 13.17]]}, "run_times": ["search for forms and paths on the learned potential PET-MAD, 40 runs (107 to 151 atoms): 2 to 3,001 s each on 8 vCPUs (AMD EPYC, AMD EPYC 9755, Intel Xeon).", "search for forms and paths on the learned potential PET-MAD, 5 runs (149 to 151 atoms): 45 to 5,893 s each on 16 vCPUs (AMD EPYC, AMD EPYC 9755, Intel Xeon).", "force constants on the learned potential PET-MAD, from which DFT's optimiser starts, 30 runs (149 to 151 atoms): 46 to 523 s each on 8 vCPUs (AMD EPYC, AMD EPYC 9755, Intel Xeon).", "r²SCAN relaxations of forms, paths and saddles in our DFT code, 43 runs (149 to 151 atoms): 12 to 268 s each on one H100.", "r²SCAN single point, with a search for lower electronic states, in our DFT code, 31 runs (107 to 151 atoms): 41 to 84 s each on one H100.", "PBEsol stresses of the perfect crystal, for its lattice, in our DFT code (1 atoms): 5 s on 16 vCPUs (AMD EPYC).", "PBEsol single point, with a search for lower electronic states, in our DFT code, 10 runs (149 to 151 atoms): 23 to 45 s each on one H100.", "RPBE stresses of the perfect crystal, for its lattice, in our DFT code (1 atoms): 5 s on 16 vCPUs (AMD EPYC).", "RPBE single point, with a search for lower electronic states, in our DFT code, 10 runs (149 to 151 atoms): 25 to 45 s each on one H100.", "r²SCAN single point, with a search for lower electronic states, in our DFT code, 2 runs (108 to 150 atoms): 49 to 64 s each on one H200.", "PBEsol single point, with a search for lower electronic states, in our DFT code (150 atoms): 23 s on one H200.", "RPBE single point, with a search for lower electronic states, in our DFT code (150 atoms): 28 s on one H200.", "r²SCAN relaxations of forms, paths and saddles in our DFT code, 4 runs (107 to 108 atoms): 448 to 2,691 s each on 8 vCPUs (AMD EPYC 9755).", "PBEsol single point, with a search for lower electronic states, in our DFT code, 4 runs (107 to 108 atoms): 218 to 263 s each on 8 vCPUs (AMD EPYC, AMD EPYC 9755).", "RPBE single point, with a search for lower electronic states, in our DFT code, 4 runs (107 to 108 atoms): 258 to 310 s each on 8 vCPUs (AMD EPYC, AMD EPYC 9755)."]}